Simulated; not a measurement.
{"formula": "TiRuGe", "space_group": "Ima2", "property": "surface energy and work function", "of": {"face": "(1 1 0)", "terminations": ["Ti, with Ru at 0.14 Å beneath it as cut", "RuGe, with Ge at 0.27 Å beneath it as cut"]}, "method": {"name": "r²SCAN on a slab", "program": "dft", "known_error": "In our r²SCAN tests, work functions were 0.2 eV too low on average and up to 0.7 (37 faces of 16 crystals), and five elements' mean surface energies within 21% of measurement; compounds' are untested."}, "notes": ["The surface stress is rough: in our test on one face of a metal, it went from 0.8 to 1.9 N/m with the mesh and the thickness.", "The cut breaks 20.5 Ti–Ru (2.82 to 3.35 Å), 18.2 Ti–Ge (2.63 to 3.16 Å), 9.1 Ru–Ge (2.44 to 2.51 Å), 4.5 Ru–Ru (2.87 to 2.91 Å) and 4.5 Ti–Ti (3.23 to 3.43 Å) bonds per nm², for the two new faces together.", "The slab's two sides differ, so its energy and stress are their means, and any pair of numbers is in the order of the terminations.", "The slab is bare and stoichiometric. A learned potential (PET-OMat) chose its cut and starting positions, from which r²SCAN relaxed it, with its middle held. A reconstruction may have been missed, and no other thickness was tried."], "caution": "Some of these results are doubtful; see the notes after them.", "values": {"mean_surface_energy_J_per_m2": 2.15, "work_function_eV": [4.06, 4.41], "mean_tensile_surface_stress_averaged_over_directions_N_per_m": 1.3, "outer_atoms_move_out_from_slab_middle_A": [{"Ti": -0.35}, {"Ge": -0.01, "Ru": -0.2}]}, "structure": {"cell": {"a": 7.189, "b": 11.316, "c": 6.558}, "sites": [["Ti", "4b", 0.25, 0.0015, 0], ["Ti", "4b", 0.25, 0.2275, 0.3481], ["Ti", "4b", 0.25, 0.6942, 0.8838], ["Ru", "4a", 0, 0, 0.3311], ["Ru", "8c", 0.04, 0.6259, 0.208], ["Ge", "4b", 0.25, 0.0363, 0.5901], ["Ge", "8c", 0.0059, 0.6673, 0.5802]], "relaxed_in": "r²SCAN", "starting_structure": "a calculated one from the Materials Project", "slab": {"atoms": 36, "thickness_A": 12.1, "surface_cell": {"a": 6.56, "b": 7.46, "gamma": 63.9}}}, "ground_state": {"method": "r²SCAN", "program": "dft", "energy_above_hull_meV_per_atom": 7, "magnetic_order": "none"}, "notes_on_the_results": {"notes": ["Relaxing moves Ge atoms by up to 1.2 Å, so the values are of a face that has rearranged, and may no longer end as it was cut.", "Another cut of this face gives 2.08 J/m², as the mean of its two sides.", "Another cut of this face gives 2.09 J/m².", "The remaining notes are on the crystal's structure and ground state.", "Learned potentials relaxed some other structures of this formula and put them higher, and DFT didn't calculate them, so one may still be lower."]}, "run_times": {"this_property": ["The learned potential PET-OMat, first guess at the structure, which DFT may not use (18 atoms): 9 s on 4 vCPUs (AMD EPYC).", "The learned potential PET-OMat, screening and relaxations of candidate slabs, 3 runs (at most 112 atoms): from 1.8 min (1 face) to 6.0 min (13 faces) on 16 vCPUs (Intel Xeon), summing to 9.9 min.", "r²SCAN relaxation in a fixed cell (54 atoms, 25 k-points, cell with vacuum, 7 steps): 4.4 min on 16 vCPUs (AMD EPYC).", "r²SCAN relaxation in a fixed cell (36 atoms, 30 k-points, cell with vacuum, 6 steps): 6 s on one H100 GPU.", "r²SCAN single point (54 atoms, 64 k-points, cell with vacuum): 8 s on one H100 GPU.", "r²SCAN single point (18 atoms, 896 k-points): 66 s on 16 vCPUs (AMD EPYC).", "r²SCAN single point, 2 runs: 6.7 min (36 atoms, 72 k-points, cell with vacuum) and 10 min (18 atoms, 792 k-points) on 4 vCPUs (Intel Xeon).", "r²SCAN relaxation in a fixed cell, 4 runs (cell with vacuum): from 2.0 min (36 atoms, 30 k-points, 6 steps) to 7.7 min (72 atoms, 18 k-points, 8 steps) on 16 vCPUs (Intel Xeon), summing to 14 min.", "r²SCAN single point, 6 runs: from 65 s (36 atoms, 64 k-points, cell with vacuum) to 12 min (36 atoms, 495 k-points) on 16 vCPUs, summing to 21 min.", "Together these used 15 vCPU-hours and 14 s of an H100.", "These runs were for 6 cuts of its faces together."]}}